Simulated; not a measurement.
{"formula": "MgTiO3", "space_group": "R-3", "property": "the elastic constants, and the bulk, shear and Young's moduli", "method": {"name": "small strains, starting from the crystal as relaxed in vdW-DF2", "program": "VASP 6.6.1", "run_in": "vdW-DF2", "as_run": ["VASP strained the relaxed crystal, in vdW-DF2."], "in_general": "The cell is strained slightly along each independent direction, its atoms are relaxed, and the elastic constants are read from the stresses, in the ground state's own method and magnetic order. The moduli are Hill's means for a dense polycrystal at 0 K. They say how a perfect crystal gives at first, and nothing of when it yields or breaks. Our DFT code, VASP or ABINIT gives the forces and stresses, and our own scripts fit the constants to them. Outside our DFT code they also relax the atoms, and they correct VASP's stress for its cutoff."}, "notes": ["VASP strained the relaxed crystal, in vdW-DF2."], "structure": {"cell": {"a": 5.15, "c": 14.199}, "sites": [["Mg", "6c", 0, 0, 0.1454], ["Ti", "6c", 0, 0, 0.3574], ["O", "18f", 0.0161, 0.3696, 0.9197]], "relaxed_in": "vdW-DF2", "starting_structure": "a measured one from the Crystallography Open Database"}, "values": {"bulk_modulus_in_GPa": 152, "shear_modulus_in_GPa": 82, "Young's_modulus_in_GPa": 208}, "notes_on_the_results": {"notes": ["Elastic constants in GPa (atoms relaxed under strains of about 1%, x along a and y in the plane of a and b): C₁₁ = 300, C₁₂ = 121, C₁₃ = 74.3, C₃₃ = 249, C₄₄ = 69.9, C₁₄ = 17.1, C₁₅ = 2.5.", "A polycrystal, by Hill's mean: bulk modulus 152 GPa, shear modulus 81.8 GPa, Young's modulus 208 GPa, Poisson's ratio 0.27."]}, "run_times": {"this_calculation": ["The learned potential PET-OMat, finite-difference Hessian to precondition DFT's relaxation, 4 runs (10 atoms): 10 s each on 4 vCPUs (Intel Xeon), summing to 40 s.", "VASP, vdW-DF2 relaxation in a fixed cell for the elastic constants, 4 runs (10 atoms, 196 k-points, 3 steps): 5.3 to 6.6 min each on 16 vCPUs (AMD EPYC), summing to 24 min.", "Together these used 6.4 vCPU-hours."]}}